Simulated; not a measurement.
{"material": "amorphous SiO₂/largely crystalline HfO₂ with an oxide layer of 75% Li and 25% Pb", "family": "dipole layers between amorphous silica and largely crystalline hafnia", "design": {"dopant": "Li", "codopant": "Pb", "share": 25}, "added_cations_1e14_per_cm2": {"Li": 5.44, "Pb": 1.81}, "method": "Learned potentials made this structure. NEP89 quenched the two films, and PET-MAD relaxed them, and then, with every mass set to 25 u, melted the middle of the stack at 5000 K, held it at 3200 K for 4.5 ps, cooled it to 1400 K in 9 ps and then to 100 K, and relaxed it. r²SCAN at 500 eV (PAW, Γ point, dipole correction) then relaxed it for up to 12 steps, towards 0.12 eV/Å. Atoms tagged 0 stayed where the potentials put them, and those tagged 2 moved as one body. The undoped stacks' and crystalline oxides' values were calculated beforehand in the DFT code, with the same PAW files. A threshold shift is the vacuum step of a blank, which is the same stack with a layer of HfO₂, less this stack's.", "check_against_measurements": "This method missed its check: for six elements, differences between mean shifts were 0.32 V off, where 0.25 was allowed and predicting no change gives 0.44. That supports a large change's direction, and not its size. The other quantities are unchecked. No measured shift was compared for Li. No measured shift was compared for Pb.", "limits": "There is no silicon channel, gate metal or fixed charge, and the layer was put at the interface by hand. The potentials have no explicit long-range electrostatics. PET-MAD's energies favour large dipoles more than r²SCAN's do, so it probably exaggerates differences between layers. The slab's free faces can set its gap. The melt's height is fixed by an assumed volume for each oxide, which the added thickness mostly repeats.", "note": "This is one small glass. Its step scatters from glass to glass by 0.6 to 1.2 V, depending on the layer, so only the mean of many is a prediction. A state's shares are as the DFT code divides it among the atoms, and another division would give other shares.", "zero_of_the_shifts": "The blank only adds HfO₂ to HfO₂, which should shift nothing, yet its vacuum step lies 0.26 ± 0.05 V from that of the stack with no layer, for an unknown cause. So the zero of these shifts is unsure by about that much, and those from the blank were mostly more negative than the measured ones.", "threshold_shift_of_all_cells_V": {"mean": -0.996, "standard_error": 0.079, "cells": 126, "mean_from_the_stack_with_no_layer": -0.726}, "r2SCAN": {"vacuum_step_hafnia_less_silica_eV": -0.681, "slab_gap_eV": 4.228, "highest_filled_state_shares": {"O": 0.94, "Si": 0.0, "Hf": 0.05, "Li": 0.0, "Pb": 0.01}, "lowest_empty_state_shares": {"O": 0.39, "Si": 0.0, "Hf": 0.6, "Li": 0.0, "Pb": 0.0}, "threshold_shift_V": -1.159, "largest_force_left_eV_per_angstrom": 0.187, "dopants": {"Li": {"effective_coordination_number": 3.42, "oxygen_bond_angstrom": 1.959, "share_of_its_oxygens_on_Si": 0.52, "share_of_its_oxygens_on_Hf": 0.67}, "Pb": {"effective_coordination_number": 3.46, "oxygen_bond_angstrom": 2.319, "share_of_its_oxygens_on_Si": 0.38, "share_of_its_oxygens_on_Hf": 0.75}}, "Si_O_Si_bridges": 44, "oxygens_on_one_Si": 8, "O_O_bonds": 0}, "structure_from_the_learned_potentials": {"cell_angstrom": [10.5, 10.5, 28.0], "elements": "O Si O Si O O Si Si O Si O Si O O O O Si O O O O Si Si O O O Si O O O O O Si O O O O Si O O O O Si O O Si Si Si O O O Si O O Si O O O O O O Si Si O O O O O Si Si Si Si O Hf O O Hf O O O Hf Hf O O O Hf O Hf O Hf O O Hf O O O O Hf O O O O O Hf Hf O O Hf Hf O O Hf Hf O Hf O O Hf O O O O O O O O Hf O Hf O Hf O O O O O O Hf O O O Hf Hf Hf Li O Li Pb O Pb O Li Li O O Li Li", "tags": "0011100001111100010101111001100101010111011010111111001101100000000000111122222221121211112122221211111121212222222221211112222111221212111121111111111111111", "positions_angstrom": [[10.264, 2.8, 5.381], [2.263, 7.018, 6.925], [5.084, 7.265, 13.531], [8.298, 1.607, 11.026], [3.836, 7.523, 11.006], [3.798, 2.827, 8.17], [10.419, 5.594, 7.421], [8.931, 3.667, 5.889], [3.517, 6.931, 5.922], [4.923, 8.053, 12.123], [6.183, 2.405, 9.102], [4.594, 2.583, 9.531], [6.868, 5.457, 12.299], [4.549, 1.034, 10.112], [2.628, 7.058, 8.506], [5.298, 7.05, 7.746], [6.586, 6.3, 8.338], [9.984, 9.39, 13.331], [7.691, 7.498, 8.403], [8.676, 6.699, 10.636], [1.378, 5.684, 6.742], [0.1, 0.089, 12.494], [4.695, 0.046, 13.865], [9.084, 2.444, 9.868], [9.265, 0.934, 12.096], [4.754, 1.205, 6.229], [3.985, 2.627, 6.566], [7.341, 0.454, 10.338], [1.049, 1.024, 13.415], [5.816, 10.239, 8.199], [1.142, 0.468, 6.011], [4.638, 9.588, 12.535], [9.658, 3.0, 8.451], [3.617, 1.23, 13.639], [2.437, 2.69, 6.017], [1.98, 2.969, 14.832], [10.167, 6.987, 8.197], [7.113, 6.464, 11.104], [3.663, 5.122, 12.831], [4.493, 9.682, 15.218], [7.506, 3.908, 5.103], [1.314, 7.96, 10.416], [6.047, 0.76, 9.432], [3.308, 9.922, 7.321], [5.572, 3.327, 13.476], [5.055, 7.336, 6.159], [0.626, 9.334, 9.866], [9.052, 7.531, 9.268], [6.388, 5.716, 9.822], [7.391, 2.486, 12.064], [9.536, 8.994, 9.719], [3.084, 4.347, 11.58], [1.452, 8.335, 6.417], [1.031, 9.946, 8.417], [2.569, 6.974, 10.134], [4.311, 3.698, 10.653], [5.306, 8.948, 5.935], [2.304, 5.419, 10.603], [6.385, 7.903, 11.366], [5.923, 6.235, 5.293], [10.247, 4.506, 8.603], [1.723, 9.815, 6.996], [6.281, 4.722, 5.864], [6.855, 5.044, 7.354], [4.933, 3.802, 5.936], [8.547, 2.899, 7.272], [9.44, 5.187, 6.199], [0.447, 2.175, 7.866], [0.943, 2.064, 6.296], [4.836, 10.209, 6.893], [2.264, 2.11, 13.488], [6.775, 2.297, 13.652], [2.344, 5.172, 17.289], [9.466, 1.187, 18.709], [0.662, 6.416, 22.833], [0.656, 8.858, 22.895], [9.411, 2.47, 22.472], [2.407, 6.465, 20.875], [4.157, 6.415, 22.832], [2.408, 1.218, 20.891], [2.407, 7.711, 22.464], [5.511, 5.288, 13.95], [6.23, 0.738, 13.78], [9.408, 9.19, 21.082], [6.048, 5.25, 17.438], [5.91, 2.47, 22.472], [4.172, 0.117, 19.065], [6.117, 1.404, 18.613], [2.551, 7.995, 17.104], [2.411, 6.617, 18.699], [5.905, 6.469, 20.874], [9.232, 4.801, 17.132], [0.66, 5.053, 21.357], [2.408, 3.936, 21.075], [7.659, 8.858, 22.897], [0.659, 3.615, 22.891], [7.697, 0.001, 19.252], [9.408, 7.714, 22.465], [7.73, 2.574, 14.929], [9.445, 10.211, 17.277], [5.831, 8.014, 17.046], [0.6, 2.167, 17.987], [6.048, 0.033, 17.221], [9.394, 6.062, 18.647], [4.158, 10.305, 21.373], [0.427, 7.675, 18.657], [9.411, 6.466, 20.878], [0.772, 9.013, 17.188], [7.66, 10.306, 21.375], [5.91, 3.941, 21.078], [7.66, 1.173, 22.85], [2.409, 2.468, 22.473], [0.658, 10.305, 21.373], [9.412, 3.936, 21.073], [7.662, 5.052, 21.354], [0.662, 1.171, 22.849], [4.157, 8.856, 22.893], [7.482, 3.918, 16.526], [4.16, 1.17, 22.848], [7.094, 5.261, 15.12], [4.167, 5.341, 19.191], [10.427, 7.913, 15.904], [7.954, 2.387, 18.215], [5.91, 9.194, 21.085], [7.662, 3.615, 22.887], [5.909, 1.222, 20.891], [5.908, 7.712, 22.464], [4.206, 4.931, 15.487], [7.579, 9.215, 17.038], [7.688, 8.834, 15.131], [4.158, 5.052, 21.356], [2.408, 9.191, 21.082], [7.649, 5.36, 19.349], [9.409, 1.217, 20.892], [4.195, 7.834, 18.917], [7.657, 6.418, 22.828], [0.619, 10.38, 19.29], [2.31, 1.191, 18.758], [0.658, 5.221, 19.286], [8.05, 7.718, 18.374], [4.158, 3.613, 22.889], [4.256, 4.247, 17.415], [4.185, 9.282, 17.351], [5.994, 6.711, 18.725], [6.176, 3.864, 11.529], [2.284, 0.062, 17.06], [1.314, 1.718, 16.083], [2.116, 5.265, 14.883], [2.229, 3.062, 12.133], [9.258, 7.417, 14.165], [3.427, 2.699, 18.38], [8.137, 10.177, 13.856], [0.837, 4.031, 17.848], [5.73, 2.79, 17.181], [0.865, 10.373, 11.07], [9.426, 8.752, 19.319], [5.792, 8.187, 15.049]]}, "structure_after_r2SCAN": {"cell_angstrom": [10.5, 10.5, 28.0], "elements": "O Si O Si O O Si Si O Si O Si O O O O Si O O O O Si Si O O O Si O O O O O Si O O O O Si O O O O Si O O Si Si Si O O O Si O O Si O O O O O O Si Si O O O O O Si Si Si Si O Hf O O Hf O O O Hf Hf O O O Hf O Hf O Hf O O Hf O O O O Hf O O O O O Hf Hf O O Hf Hf O O Hf Hf O Hf O O Hf O O O O O O O O Hf O Hf O Hf O O O O O O Hf O O O Hf Hf Hf Li O Li Pb O Pb O Li Li O O Li Li", "tags": "0011100001111100010101111001100101010111011010111111001101100000000000111122222221121211112122221211111121212222222221211112222111221212111121111111111111111", "positions_angstrom": [[10.264, 2.8, 5.381], [2.263, 7.018, 6.925], [5.08, 7.446, 13.354], [8.322, 1.597, 11.029], [3.856, 7.666, 10.881], [3.798, 2.827, 8.17], [10.419, 5.594, 7.421], [8.931, 3.667, 5.889], [3.517, 6.931, 5.922], [4.965, 8.22, 11.948], [6.201, 2.416, 9.052], [4.622, 2.618, 9.511], [6.965, 5.592, 12.25], [4.564, 1.081, 10.104], [2.628, 7.058, 8.506], [5.298, 7.05, 7.746], [6.586, 6.3, 8.338], [10.232, 9.416, 13.469], [7.691, 7.498, 8.403], [8.734, 6.762, 10.611], [1.378, 5.684, 6.742], [0.138, 0.128, 12.536], [4.71, 0.26, 13.608], [9.142, 2.388, 9.865], [9.19, 0.811, 12.132], [4.754, 1.205, 6.229], [3.985, 2.627, 6.566], [7.326, 0.479, 10.345], [1.013, 1.233, 13.336], [5.816, 10.239, 8.199], [1.142, 0.468, 6.011], [4.738, 9.779, 12.293], [9.658, 3.0, 8.451], [3.624, 1.424, 13.347], [2.437, 2.69, 6.017], [2.029, 3.193, 14.636], [10.167, 6.987, 8.197], [7.169, 6.57, 11.042], [3.708, 5.271, 12.664], [4.424, 9.895, 14.93], [7.506, 3.908, 5.103], [1.299, 8.025, 10.416], [6.05, 0.781, 9.421], [3.308, 9.922, 7.321], [5.609, 3.527, 13.315], [5.055, 7.336, 6.159], [0.609, 9.394, 9.875], [9.069, 7.58, 9.238], [6.426, 5.726, 9.824], [7.491, 2.616, 11.985], [9.524, 9.056, 9.677], [3.113, 4.454, 11.455], [1.452, 8.335, 6.417], [1.031, 9.946, 8.417], [2.562, 7.062, 10.111], [4.358, 3.792, 10.567], [5.306, 8.948, 5.935], [2.292, 5.511, 10.528], [6.427, 8.013, 11.205], [5.923, 6.235, 5.293], [10.247, 4.506, 8.603], [1.723, 9.815, 6.996], [6.281, 4.722, 5.864], [6.855, 5.044, 7.354], [4.933, 3.802, 5.936], [8.547, 2.899, 7.272], [9.44, 5.187, 6.199], [0.447, 2.175, 7.866], [0.943, 2.064, 6.296], [4.836, 10.209, 6.893], [2.259, 2.29, 13.319], [6.804, 2.502, 13.546], [2.306, 5.495, 16.969], [9.424, 1.576, 18.349], [0.637, 6.821, 22.477], [0.632, 9.262, 22.538], [9.387, 2.875, 22.116], [2.383, 6.87, 20.518], [4.132, 6.82, 22.475], [2.384, 1.622, 20.534], [2.383, 8.116, 22.107], [5.543, 5.492, 13.8], [6.235, 0.949, 13.627], [9.383, 9.595, 20.725], [6.005, 5.565, 17.163], [5.886, 2.874, 22.116], [4.15, 0.484, 18.71], [6.06, 1.707, 18.281], [2.386, 8.323, 16.737], [2.357, 6.967, 18.373], [5.88, 6.874, 20.517], [9.281, 5.096, 16.828], [0.636, 5.457, 21.0], [2.384, 4.34, 20.719], [7.635, 9.263, 22.54], [0.634, 4.019, 22.535], [7.691, 0.368, 18.895], [9.384, 8.118, 22.108], [7.739, 2.855, 14.806], [9.402, 10.614, 16.881], [5.786, 8.331, 16.734], [0.568, 2.537, 17.634], [6.027, 0.343, 16.878], [9.408, 6.561, 18.19], [4.134, 10.709, 21.016], [0.505, 8.159, 18.606], [9.387, 6.87, 20.521], [0.66, 9.353, 17.045], [7.635, 10.71, 21.018], [5.886, 4.345, 20.721], [7.635, 1.577, 22.493], [2.385, 2.872, 22.116], [0.634, 10.709, 21.017], [9.388, 4.34, 20.717], [7.638, 5.457, 20.998], [0.638, 1.575, 22.493], [4.132, 9.261, 22.536], [7.487, 4.256, 16.372], [4.135, 1.575, 22.492], [7.157, 5.623, 14.932], [4.119, 5.728, 18.873], [9.846, 7.901, 16.377], [7.904, 2.771, 17.946], [5.885, 9.599, 20.729], [7.638, 4.02, 22.531], [5.885, 1.626, 20.534], [5.883, 8.117, 22.107], [4.183, 5.196, 15.248], [7.551, 9.518, 16.744], [7.626, 9.019, 14.84], [4.134, 5.456, 21.0], [2.383, 9.595, 20.725], [7.691, 5.753, 18.957], [9.385, 1.621, 20.535], [4.11, 8.205, 18.55], [7.632, 6.822, 22.471], [0.566, 10.756, 18.91], [2.271, 1.56, 18.41], [0.611, 5.644, 18.909], [7.879, 8.16, 18.236], [4.134, 4.018, 22.532], [4.216, 4.57, 17.171], [4.108, 9.601, 17.026], [5.98, 7.073, 18.404], [6.274, 4.025, 11.386], [2.221, 0.376, 16.759], [1.135, 1.975, 15.776], [2.104, 5.496, 14.615], [2.198, 3.205, 11.954], [9.131, 7.403, 14.303], [3.406, 3.06, 18.163], [8.108, 10.249, 13.542], [0.688, 4.419, 17.479], [5.676, 3.105, 16.896], [0.836, 10.451, 11.064], [9.272, 9.138, 19.051], [5.752, 8.424, 14.824]]}, "run_times": ["melt and quench of 2 cells with the learned potential PET-MAD, 64 runs (157 atoms): 3,296 to 5,521 s each on 4 vCPUs (AMD EPYC, Intel Xeon).", "r²SCAN relaxation, 126 runs (157 atoms): 100 to 691 s each on 16 vCPUs (AMD EPYC, Intel Xeon).", "HSE06 single point, 4 runs (157 atoms): 333 to 671 s each on 16 vCPUs (AMD EPYC, Intel Xeon)."]}